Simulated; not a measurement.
{"formula": "MnPd6Pt2", "space_group": "C2/m", "property": "relaxed structure and formation energy", "method": {"name": "r²SCAN", "program": "dft", "known_error": "On magnetic metals in our tests, it missed measured formation enthalpies by 0.08 eV per atom and volumes by 2% on average. Its competing phases and elements may have used any of our builds. Put on one zero, their energies agreed within 0.13 meV per atom in nine of ten, but about one magnetic run in fifty ended in another state."}, "notes": ["A learned potential took the relaxation's first steps, and DFT finished it. No distortion of lower symmetry was looked for, except any that an order of spins or orbitals brings, so the crystal may be unstable against one.", "The values with spin–orbit coupling rest on a further run, with no atom moved and the spins started along c. All the others leave it out.", "The hull is built from a list of measured and predicted phases of these elements, in the same method. Most of those were relaxed by a learned potential and then loosely by DFT, which in a few left the potential's cell as it was.", "In our tests the cohesive energies of 22 transition metals missed by 0.4 eV per atom on average, and a compound carries its elements' errors in proportion.", "The states at the Fermi level are averaged over about 0.1 eV.", "A label such as Pd1 counts that element's sites, in the structure's order.", "The formation energy is relative to antiferromagnetic δ-Mn (lower in r²SCAN than its usual form), fcc Pd (ferromagnetic in r²SCAN, unlike the real metal; the moments lower that metal by about 10 meV per Pd atom) and fcc Pt.", "Our list of phases has no other structure of this formula, so none was compared.", "r²SCAN can give a metal moments that are too large, or that the real one lacks, and can choose the wrong order."], "values": {"formation_energy_eV_per_atom": -0.188, "energy_above_hull_meV_per_atom": 24, "cohesive_energy_eV_per_atom": 4.54, "band_gap_eV": 0.0, "states_at_fermi_level_per_eV_per_atom": 1.39, "unenhanced_sommerfeld_coefficient_mJ_per_K2_per_mol_of_atoms": 3.29, "density_g_per_cm3": 13.39, "volume_Å3_per_atom": 14.94, "magnetic_order": "antiferromagnetic", "kind_of_order_is_decided_in_this_method": true, "net_moment_μB_per_formula_unit": 0.0, "formation_energy_with_spin_orbit_eV_per_atom": -0.188, "band_gap_with_spin_orbit_eV": 0.0, "states_at_fermi_level_with_spin_orbit_per_eV_per_atom": 1.35, "dimensions_of_bonding": 3, "is_polar": false, "nearest_neighbours_Å": {"Mn–Pd": 2.72, "Pd–Pt": 2.73, "Pd–Pd": 2.75}, "neighbours": {"Mn": "8 Pd (2 at 2.72, 2 at 2.75 and 4 at 2.77 Å) and 4 Pt at 2.75 Å [cuboctahedron]", "Pd1": "1 Mn at 2.72 Å, 3 Pt (2 at 2.75 and 1 at 2.78 Å) and 8 Pd at 2.76 to 2.81 Å [cuboctahedron]", "Pd2": "4 Pt (1 at 2.73, 1 at 2.75 and 2 at 2.77 Å), 5 Pd (1 at 2.75 and 4 at 2.76 Å) and 3 Mn (1 at 2.75 and 2 at 2.77 Å) [cuboctahedron]", "Pd3": "9 Pd at 2.75 to 2.79 Å and 3 Pt (1 at 2.76 and 2 at 2.80 Å) [cuboctahedron]", "Pt": "10 Pd at 2.73 to 2.80 Å and 2 Mn at 2.75 Å [cuboctahedron]"}, "shortest_distances_of_other_pairs_Å": {"Pt–Pt": 3.85, "Mn–Mn": 3.92}, "lowest_mixture_of_other_formulas": [{"formula": "Pd", "share_of_atoms": 0.444}, {"formula": "MnPd4Pt", "space_group": "Cmmm", "share_of_atoms": 0.333, "formation_energy_eV_per_atom": -0.294, "structure_is_by_analogy": true}, {"formula": "MnPt3", "space_group": "Pm-3m", "share_of_atoms": 0.222, "formation_energy_eV_per_atom": -0.515, "structure_is_from": "the Materials Project"}], "energy_above_that_mixture_meV_per_atom": 24}, "structure": {"cell": {"a": 8.729, "b": 3.924, "c": 8.25, "beta": 107.96}, "sites": [["Mn", "2a", 0, 0, 0], ["Pd", "4i", 0.002, 0, 0.6712], ["Pd", "4i", 0.3317, 0, 0.1103], ["Pd", "4i", 0.3334, 0, 0.4448], ["Pt", "4i", 0.3374, 0, 0.781]], "relaxed_in": "r²SCAN", "before_relaxation": {"source": "a calculated one from the Alexandria database", "space_group": "C2/m", "cell": {"a": 8.801, "b": 3.952, "c": 8.313, "beta": 108.09}, "sites": [["Mn", "2a", 0, 0, 0], ["Pd", "4i", 0.0031, 0, 0.6722], ["Pd", "4i", 0.3305, 0, 0.1096], ["Pd", "4i", 0.3328, 0, 0.445], ["Pt", "4i", 0.3392, 0, 0.7824]]}}, "run_times": {"relaxation_and_ground_state": ["The learned potential PET-OMat, first guess at the structure, which DFT may not use (9 atoms): 15 s on 4 vCPUs (Intel Xeon).", "r²SCAN single point (9 atoms, 72 k-points, spin-polarised): 16 s on 4 vCPUs (AMD EPYC).", "r²SCAN single point, 14 runs (spin-polarised): from 12 s (9 atoms, 320 k-points, light settings) to 1.8 min (36 atoms, 120 k-points, light settings) on 16 vCPUs (AMD EPYC), summing to 6.9 min.", "r²SCAN relaxation, 5 runs (spin-polarised): from 22 s (9 atoms, 288 k-points, 5 steps) to 49 s (18 atoms, 384 k-points, 4 steps) on 16 vCPUs (AMD EPYC), summing to 2.8 min.", "r²SCAN single point with band energies (18 atoms, 384 k-points, bands at 242 k-points, spin-polarised): 95 s on 16 vCPUs (AMD EPYC).", "r²SCAN single point with density of states (18 atoms, 72 k-points, 576-point k-mesh for the density of states, spin-polarised): 39 s on 16 vCPUs (AMD EPYC).", "r²SCAN+SOC single point with density of states (18 atoms, 72 k-points, 576-point k-mesh for the density of states): 2.5 min on 16 vCPUs (AMD EPYC).", "Together these used 3.9 vCPU-hours."]}}